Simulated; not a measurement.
{"formula": "Pd3CuAs", "space_group": "P2_1/m", "property": "relaxed structure and formation energy", "method": {"name": "r²SCAN", "program": "dft", "known_error": "On compounds other than oxides and halides in our tests, it missed measured formation enthalpies by 0.06 eV per atom and volumes by 1.6% on average. Its competing phases and elements may have used any of our builds. Put on one zero, their energies agreed within 0.13 meV per atom in nine of ten, but about one magnetic run in fifty ended in another state."}, "notes": ["The hull is built from a list of measured and predicted phases of these elements, in the same method. Most of those were relaxed by a learned potential and then loosely by DFT, which in a few left the potential's cell as it was.", "In our tests the cohesive energies of 22 transition metals missed by 0.4 eV per atom on average, and a compound carries its elements' errors in proportion.", "The states at the Fermi level are averaged over about 0.1 eV.", "A label such as Pd1 counts that element's sites, in the structure's order.", "The formation energy is relative to fcc Pd (ferromagnetic in r²SCAN, unlike the real metal; the moments lower that metal by about 10 meV per Pd atom), fcc Cu and black As (not its usual form).", "Our list of phases has no other structure of this formula, so none was compared."], "structure": {"cell": {"a": 5.428, "b": 4.192, "c": 6.682, "beta": 106.43}, "sites": [["Pd", "2e", 0.1766, 0.25, 0.0328], ["Pd", "2e", 0.3292, 0.25, 0.4683], ["Pd", "2e", 0.7803, 0.25, 0.2774], ["Cu", "2e", 0.5406, 0.25, 0.8706], ["As", "2e", 0.874, 0.25, 0.689]], "relaxed_in": "r²SCAN", "before_relaxation": {"source": "a calculated one from the Alexandria database", "space_group": "P2_1/m", "cell": {"a": 5.321, "b": 4.32, "c": 6.776, "beta": 105.9}, "sites": [["Pd", "2e", 0.1747, 0.25, 0.0289], ["Pd", "2e", 0.323, 0.25, 0.4637], ["Pd", "2e", 0.7655, 0.25, 0.2687], ["Cu", "2e", 0.5529, 0.25, 0.8629], ["As", "2e", 0.8941, 0.25, 0.6761]]}}, "values": {"formation_energy_eV_per_atom": -0.236, "energy_above_hull_meV_per_atom": 65, "cohesive_energy_eV_per_atom": 4.05, "band_gap_eV": 0.0, "states_at_fermi_level_per_eV_per_atom": 0.35, "unenhanced_sommerfeld_coefficient_mJ_per_K2_per_mol_of_atoms": 0.82, "density_g_per_cm3": 10.42, "volume_Å3_per_atom": 14.58, "magnetic_order": "none", "dimensions_of_bonding": 3, "is_polar": false, "nearest_neighbours_Å": {"Pd–As": 2.42, "Cu–As": 2.45}, "neighbours": {"Pd1": "3 As (1 at 2.42 and 2 at 2.87 Å), 3 Cu (1 at 2.51 and 2 at 2.57 Å) and 6 Pd (3 at 2.79, 2 at 3.00 and 1 at 3.05 Å)", "Pd2": "4 As (2 at 2.46, 1 at 2.91 and 1 at 3.22 Å), 1 Cu at 2.61 Å and 7 Pd at 2.75 to 3.06 Å", "Pd3": "3 As (1 at 2.65 and 2 at 2.78 Å), 3 Cu (1 at 2.66 and 2 at 2.73 Å) and 7 Pd at 2.86 to 3.06 Å", "Cu": "1 As at 2.45 Å, 7 Pd at 2.51 to 2.73 Å and 2 Cu at 2.83 Å", "As": "10 Pd at 2.42 to 3.22 Å and 1 Cu at 2.45 Å"}, "lowest_mixture_of_other_formulas": [{"formula": "Pd5As2", "space_group": "P6_3", "share_of_atoms": 0.467, "formation_energy_eV_per_atom": -0.376, "structure_is_by_analogy": true}, {"formula": "Pd3As", "space_group": "I-4", "share_of_atoms": 0.267, "formation_energy_eV_per_atom": -0.368, "structure_is_from": "the Materials Project"}, {"formula": "PdCu3", "space_group": "P4/mmm", "share_of_atoms": 0.267, "formation_energy_eV_per_atom": -0.102, "structure_is_from": "the Materials Project"}], "energy_above_that_mixture_meV_per_atom": 65}, "notes_on_the_results": {"notes": ["DFT reaches this structure both by itself and after a learned potential has taken the relaxation's first steps. No distortion of lower symmetry was looked for, except any that an order of spins or orbitals brings, so the crystal may be unstable against one.", "Through its 3 As, Pd1 shares edges with 4 Pd, and corners with 19 Pd (Pd–As–Pd 70 to 150°). Through its 4 As, Pd2 shares a face with 1 Pd, edges with 7 Pd, and corners with 19 Pd (Pd–As–Pd 67 to 153°). Through its 3 As, Pd3 shares a face with 1 Pd, edges with 5 Pd, and corners with 14 Pd (Pd–As–Pd 67 to 153°). That count leaves out Cu.", "No lower state came from starting with parallel spins."]}, "run_times": {"relaxation_and_ground_state": ["The learned potential PET-MAD, first guess at the structure, which DFT may not use (10 atoms): 15 s on 4 vCPUs (AMD EPYC).", "r²SCAN single point, 3 runs (10 atoms): from 22 s to 23 s (both of those: 60 k-points, spin-polarised) on 4 vCPUs (Intel Xeon), summing to 67 s.", "r²SCAN single point, 3 runs (10 atoms): from 7 s (240 k-points, spin-polarised, light settings) to 16 s (588 k-points) on 16 vCPUs (AMD EPYC), summing to 31 s.", "r²SCAN relaxation, 5 runs (10 atoms): from 13 s (240 k-points, 4 steps) to 26 s (588 k-points, 6 steps) on 16 vCPUs (AMD EPYC), summing to 89 s.", "r²SCAN single point with band energies (10 atoms, 288 k-points, bands at 420 k-points): 14 s on 16 vCPUs (AMD EPYC).", "Together these used 41 vCPU-minutes."]}}